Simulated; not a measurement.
{"formula": "Ba3MgRu2O9", "space_group": "P-3m1", "property": "phonon spectrum", "method": {"name": "harmonic phonons by finite displacements in r²SCAN", "program": "The DFT code for the forces and phonopy 4.13 for the interpolation, with our own scripts for the force constants and sums", "known_error": "In our tests of r²SCAN on magnetic insulators, mostly with a U, the highest optical frequency at Γ, without any longitudinal shift, was typically 1% from the measured one and at worst 35% (17 crystals), and the entropy, which lacks the spins' part, up to 22% too low (4)."}, "notes": ["The force constants are from frozen waves at 4 distinct wavevectors, on a superlattice that is at least 11 Å across.", "The LO–TO splitting is from Born charges and ε∞ found by perturbation theory with PBEsol+U, on the crystal as relaxed in PBEsol+U, with a U of 3.5 eV on Ru, so the longitudinal modes and the highest frequency are less sure than the rest.", "The sums over the modes are given whether or not the crystal survives to each temperature, and leave out anharmonicity, thermal expansion and the spins' part.", "An instability between the calculated wavevectors could be missed, as could a weak one to a uniform strain.", "The Debye temperature is that of a Debye spectrum with the same mean frequency, and can lie far from the usual one, which rests on the sound waves.", "The dispersion's lines are in the reciprocal axes of the conventional cell, and run from Γ up to the wave that doubles the primitive cell. A point with * is interpolated, which is least sure for the lowest branches, and can make a real mode imaginary. At ζ = 0 the longitudinal modes have their shift for that direction.", "The remaining notes are on the crystal's structure and ground state.", "r²SCAN can choose the wrong magnetic order, or give one to a crystal that really has none."], "caution": "The crystal's structure or ground state is in some doubt; see the notes after the results.", "structure": {"cell": {"a": 5.695, "c": 6.976}, "sites": [["Ba", "1a", 0, 0, 0], ["Ba", "2d", "1/3", "2/3", 0.334], ["Mg", "1b", 0, 0, 0.5], ["Ru", "2d", "1/3", "2/3", 0.8295], ["O", "3e", 0.5, 0, 0], ["O", "6i", 0.1735, 0.8265, 0.6754]], "relaxed_in": "r²SCAN", "starting_structure": "a calculated one from the Alexandria database"}, "values": {"has_imaginary_modes": false, "highest_frequency_cm-1": 744, "optical_frequencies_at_gamma_cm-1": [112, 112, 112, 114, 116, 116, 150, 150, 150, 181, 186, 186, 192, 192, 220, 252, 286, 286, 288, 299, 299, 309, 309, 313, 349, 349, 368, 375, 375, 382, 382, 405, 421, 491, 491, 554, 554, 561, 604, 604, 703, 742], "frequencies_at_zone_boundary_cm-1": {"A": [69, 69, 79, 79, 106, 123, 126, 126, 126, 156, 156, 156, 157, 157, 164, 185, 185, 204, 246, 293, 293, 307, 313, 313, 324, 324, 336, 349, 349, 356, 356, 387, 388, 388, 426, 446, 478, 478, 558, 558, 607, 607, 660, 708, 744], "M": [89, 95, 95, 100, 100, 109, 109, 112, 123, 159, 177, 179, 184, 186, 199, 211, 232, 246, 264, 278, 280, 290, 292, 302, 321, 338, 341, 345, 354, 362, 373, 375, 387, 430, 430, 431, 469, 515, 525, 566, 605, 611, 690, 701, 718], "L": [98, 100, 101, 103, 104, 105, 113, 116, 147, 154, 154, 179, 191, 193, 201, 223, 234, 244, 246, 269, 281, 283, 292, 293, 332, 343, 345, 347, 348, 359, 370, 372, 379, 420, 431, 434, 482, 484, 549, 559, 603, 624, 671, 702, 721]}, "dispersion_cm-1": {"(ζ, 0, 0)": {"ζ = 0": [0, 0, 0, 112, 112, 112, 114, 116, 116, 150, 150, 161, 181, 186, 186, 192, 193, 220, 252, 286, 288, 299, 299, 309, 309, 313, 316, 349, 368, 375, 375, 382, 382, 405, 421, 421, 491, 549, 554, 554, 561, 604, 671, 703, 742], "ζ = 1/4*": [56, 58, 96, 103, 105, 110, 114, 115, 118, 154, 157, 167, 181, 188, 195, 207, 214, 241, 244, 276, 287, 292, 300, 309, 314, 322, 328, 345, 360, 373, 376, 379, 386, 416, 424, 429, 481, 526, 537, 559, 590, 605, 684, 700, 731], "ζ = 1/2": [89, 95, 95, 100, 100, 109, 109, 112, 123, 159, 177, 179, 184, 186, 199, 211, 232, 246, 264, 278, 280, 290, 292, 302, 321, 338, 341, 345, 354, 362, 373, 375, 387, 430, 430, 431, 469, 515, 525, 566, 605, 611, 690, 701, 718]}, "(ζ, ζ, 0)": {"ζ = 0": [0, 0, 0, 112, 112, 112, 114, 116, 116, 150, 150, 161, 181, 186, 186, 192, 193, 220, 252, 286, 288, 299, 299, 309, 309, 313, 316, 349, 368, 375, 375, 382, 382, 405, 421, 421, 491, 549, 554, 554, 561, 604, 671, 703, 742], "ζ = 1/3*": [94, 94, 98, 98, 98, 103, 114, 119, 119, 171, 175, 175, 197, 197, 206, 216, 226, 226, 280, 280, 285, 288, 288, 289, 330, 335, 335, 353, 360, 360, 370, 382, 382, 429, 433, 433, 475, 518, 518, 576, 576, 617, 695, 695, 723], "ζ = 1/2": [89, 95, 95, 100, 100, 109, 109, 112, 123, 159, 177, 179, 184, 186, 199, 211, 232, 246, 264, 278, 280, 290, 292, 302, 321, 338, 341, 345, 354, 362, 373, 375, 387, 430, 430, 431, 469, 515, 525, 566, 605, 611, 690, 701, 718]}, "(0, 0, ζ)": {"ζ = 0": [0, 0, 0, 112, 112, 112, 114, 116, 116, 150, 150, 166, 181, 186, 186, 192, 192, 220, 252, 286, 286, 299, 299, 309, 309, 313, 326, 349, 349, 375, 375, 382, 382, 404, 421, 428, 491, 491, 554, 554, 604, 604, 650, 709, 742], "ζ = 1/4*": [40, 40, 73, 99, 99, 113, 121, 123, 123, 153, 153, 164, 167, 170, 170, 189, 189, 231, 235, 289, 289, 306, 306, 310, 317, 317, 332, 348, 348, 366, 366, 386, 386, 394, 422, 440, 484, 484, 556, 556, 605, 605, 655, 709, 743], "ζ = 1/2": [69, 69, 79, 79, 106, 123, 126, 126, 126, 156, 156, 156, 157, 157, 164, 185, 185, 204, 246, 293, 293, 307, 313, 313, 324, 324, 336, 349, 349, 356, 356, 387, 388, 388, 426, 446, 478, 478, 558, 558, 607, 607, 660, 708, 744]}}, "density_of_states": {"bin_width_cm-1": 40, "percent_of_modes": [0, 2, 16, 5, 11, 6, 6, 9, 11, 8, 6, 1, 3, 3, 3, 3, 1, 4, 2]}, "mean_frequency_cm-1": 316, "mean_frequency_by_element_cm-1": {"Ba": 115, "Mg": 290, "Ru": 261, "O": 398}, "debye_temperature_of_the_mean_frequency_K": 606, "widest_gap_cm-1": 24, "branch_groups": [{"branches": 36, "range_cm-1": [0, 446], "kinetic_energy_percent": {"O": 52, "Ba": 25, "Ru": 15}}, {"branches": 6, "range_cm-1": [469, 626], "kinetic_energy_percent": {"O": 92}}, {"branches": 3, "range_cm-1": [650, 744], "kinetic_energy_percent": {"O": 95}}], "zero_point_energy_meV_per_atom": 58.8, "vibrational_free_energy_meV_per_atom": {"50 K": 59, "100 K": 57, "200 K": 47, "298 K": 28, "600 K": -65, "1000 K": -246}, "vibrational_entropy_J_per_K_mol_atoms": {"50 K": 1.3, "100 K": 5.4, "200 K": 14.2, "298 K": 21.5, "600 K": 37.0, "1000 K": 49.2}, "isochoric_heat_capacity_J_per_K_mol_atoms": {"50 K": 3.3, "100 K": 8.9, "200 K": 16.5, "298 K": 20.1, "600 K": 23.5, "1000 K": 24.4}, "isochoric_specific_heat_at_298_K_J_per_g_K": 0.385, "mean_on_site_force_constant_N_per_m": {"Ba": 120, "Mg": 126, "Ru": 527, "O": 174}, "rms_displacement_along_one_axis_at_298_K_Å": {"Ba": 0.071, "Mg": 0.073, "Ru": 0.052, "O": 0.079}, "rms_displacement_along_one_axis_at_0_K_Å": {"Ba": 0.034, "Mg": 0.051, "Ru": 0.029, "O": 0.057}, "rms_displacement_by_axis_at_298_K_Å": {"Ba": {"c": 0.071, "perpendicular to c": 0.071}, "Mg": {"c": 0.072, "perpendicular to c": 0.073}, "Ru": {"c": 0.051, "perpendicular to c": 0.052}, "O": {"c": 0.078, "perpendicular to c": 0.079}}}, "ground_state": {"method": "r²SCAN", "program": "dft", "energy_above_hull_meV_per_atom": 12, "magnetic_order": "antiferromagnetic"}, "notes_on_the_results": {"notes": ["The optical frequencies at Γ are without the shift of the longitudinal modes, which takes none above the highest.", "The zone's boundary is listed only where a wave doubles the cell. The softest mode there has 61% of its kinetic energy on Ba, 25% on Ru and 14% on O, and moves the atoms mostly perpendicular to c. Ba moves furthest.", "The forces are those of its calculated antiferromagnetic order at 0 K.", "The remaining notes are on the crystal's structure and ground state.", "The crystal lies 12 meV per atom above another structure of this formula, one from the Materials Project in space group P6_3/mmc.", "Without a U, the gap in r²SCAN of a compound with moments on an open d shell can be several times too narrow.", "The ground state leaves out spin–orbit coupling, which is strong on Ru, and can change or remove the moments, and with them the order and any gap."]}, "run_times": {"this_property": ["r²SCAN single point (15 atoms, 144 k-points, spin-polarised): 92 s on 4 vCPUs (Intel Xeon).", "r²SCAN single point, 52 runs (spin-polarised): from 21 s (15 atoms, 144 k-points) to 99 s (30 atoms, 72 k-points) on 16 vCPUs, summing to 54 min.", "PBEsol+U single point, 2 runs (15 atoms, spin-polarised): 22 s (4×4×4 k-mesh) and 49 s (243 k-points) on 4 vCPUs (Intel Xeon).", "PBEsol+U relaxation (15 atoms, 4×4×4 k-mesh, spin-polarised, 6 steps): 45 s on 4 vCPUs (Intel Xeon).", "PBEsol+U single point with band energies (15 atoms, 243 k-points, bands at 40 k-points, spin-polarised): 40 s on 16 vCPUs (Intel Xeon).", "PBEsol+U single point with band energies (15 atoms, 243 k-points, bands at 13 k-points, spin-polarised): 55 s on 4 vCPUs (Intel Xeon).", "PBEsol+U DFPT permittivity and Born charges with their ground state (15 atoms, 144 k-points, further k-points of its own for the field's response, spin-polarised): 55 s on 16 vCPUs (Intel Xeon).", "phonopy, phonon spectrum and thermal properties from given force constants (15 atoms): 6 s on 4 vCPUs (AMD EPYC).", "phonopy, phonon density of states from given force constants (15 atoms): 4 s on 4 vCPUs (AMD EPYC).", "phonopy, phonon dispersion from given force constants (15 atoms): 3 s on 4 vCPUs (AMD EPYC).", "Together these used 15 vCPU-hours."]}}